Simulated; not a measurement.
{"formula": "Eu3Cu2Zn2P4", "space_group": "P-3m1", "property": "magnetic ground state among collinear orders", "method": {"name": "r²SCAN", "program": "our DFT code", "known_error": "On compounds whose moments are Eu's in our tests, it told rightly whether a magnet has a net moment or is an antiferromagnet in 40 of 65, gave a net moment to 25 of the 51 antiferromagnets, and gave moments to all 6 that have no magnetic order. Its competing phases and elements may have used one too. Put on one zero, their energies agreed within 0.13 meV per atom in nine of ten, but about one magnetic run in fifty ended in another state."}, "notes": ["The moments are spins alone, and a site's is that within a sphere whose radius is about 0.4 of its atom's shortest bond.", "A label such as Eu1 counts that element's sites, in the structure's order.", "The polarisation is averaged over about 0.1 eV.", "Eu's filled 4f levels lie too high, and can add states of one spin at the Fermi level, so the polarisation may be far too large.", "r²SCAN puts Eu's filled 4f levels too high, which narrows the gap of a compound of divalent Eu or closes it, and its volume can be 5% too small.", "r²SCAN can choose the wrong magnetic order in a metal."], "caution": "Some of these results are doubtful; see the notes after them.", "structure": {"cell": {"a": 4.045, "c": 15.14}, "sites": [["Eu", "1a", 0, 0, 0], ["Eu", "2c", 0, 0, 0.2715], ["Cu", "2d", "1/3", "2/3", 0.1361], ["Zn", "2d", "1/3", "2/3", 0.5608], ["P", "2d", "1/3", "2/3", 0.3947], ["P", "2d", "1/3", "2/3", 0.8637]], "relaxed_in": "r²SCAN", "starting_structure": "a measured one from the Crystallography Open Database"}, "values": {"magnetic_order": "ferromagnetic", "kind_of_order_is_decided_in_this_method": false, "net_moment_μB_per_formula_unit": 21.0, "magnetisation_T": 1.14, "site_moments_μB": {"Eu1": 6.8, "Eu2": 6.77, "P2": -0.06}, "spin_polarisation_at_fermi_level_percent": 100, "whole_band_gap_of_the_insulating_spin_eV": 0.36, "list_of_orders": [{"order": "parallel spins", "energy_meV_per_magnetic_atom": 0}, {"order": "spins opposed in none of the Eu1–Eu1 pairs at 4.04 Å, none of the Eu1–Eu2 pairs at 4.11 Å and all of the Eu2–Eu2 pairs at 6.92 Å", "energy_meV_per_magnetic_atom": 2.5}, {"order": "spins opposed in none of the Eu1–Eu1 pairs at 4.04 Å, half of the Eu1–Eu2 pairs at 4.11 Å and all of the Eu2–Eu2 pairs at 6.92 Å", "energy_meV_per_magnetic_atom": 14.4}]}, "ground_state": {"method": "r²SCAN", "program": "our DFT code", "energy_above_hull_meV_per_atom": 0}, "repeats": [{"of": "relaxation and ground state", "report": ["VASP relaxed Eu₃Cu₂Zn₂P₄ again in r²SCAN, from our DFT code's structure but with its own starting spins, with VASP's own PAW files and energies of the elements. Our DFT code's values are in brackets.", "It has space group P-3m1, with a = 4.041 Å (4.045 Å), c = 15.109 Å (15.140 Å), and no atom shifted by more than 0.004 Å within the cell.", "Formation energy: −0.957 eV per atom (−0.953).", "Volume: 19.42 Å³ per atom (19.50).", "Gap: 0.00 eV (0.00).", "Net moment: 21.00 μB per formula unit (21.00).", "Largest site moment: 6.78 μB (6.80).", "Magnetism: undecided, since the lowest states are too close to rank with confidence. One has opposed spins and no net moment, and the results here are for another, which is ferromagnetic, with a net moment of 21.00 μB per formula unit (μ₀M = 1.146 T). The moments within atomic spheres, whose radii are about 0.4 of each atom's shortest bond and so grow with it, are Eu1 6.78, Eu2 6.75, P2 −0.06 μB.", "This is the lowest state found from 11 collinear starts. On the structure relaxed from parallel spins, rougher runs with fewer k-points give the states these energies in meV per Eu, by the share of pairs that are opposed: parallel, 0; none of Eu1–Eu1 at 4.04 Å, none of Eu1–Eu2 at 4.10 Å and all of Eu2–Eu2 at 6.91 Å, +2.8; none of Eu1–Eu1 at 4.04 Å, half of Eu1–Eu2 at 4.10 Å and all of Eu2–Eu2 at 6.91 Å, +16.1. With the full k-points, and relaxed only where that promised a gain, the best other state lies 2.8 meV per Eu higher. The list leaves out further states, from +27 up."], "run_times": {"this_calculation": ["VASP, r²SCAN single point, 4 runs (11 atoms, spin-polarised, light settings): from 8.1 min (36 k-points) to 23 min (225 k-points) on 4 vCPUs, summing to 64 min.", "VASP, r²SCAN single point, 12 runs (spin-polarised): from 8.6 min (11 atoms, 288 k-points, light settings) to 3.7 h (22 atoms, 150 k-points, light settings) on 16 vCPUs, summing to 15 h.", "VASP, r²SCAN single point (44 atoms, 72 k-points, spin-polarised, light settings): 95 min on 32 vCPUs (AMD EPYC).", "The learned potential PET-OMat, finite-difference Hessian to precondition DFT's relaxation (11 atoms): 10 s on 4 vCPUs (AMD EPYC).", "VASP, r²SCAN relaxation (11 atoms, 144 k-points, spin-polarised, 3 steps): 26 min on 16 vCPUs (AMD EPYC).", "VASP, r²SCAN single point with band energies (11 atoms, 288 k-points, bands at 121 k-points, spin-polarised): 36 min on 16 vCPUs (AMD EPYC).", "Together these used 309 vCPU-hours."]}}], "notes_on_the_results": {"notes": ["By their coarse meshes of k-points, the list's energies can be several meV off.", "Its volume ends 5% smaller than in the measured structure from which it began, which is beyond the usual error.", "The magnetic order is undecided, since the lowest states are too close to rank with confidence. One of them has opposed spins and no net moment, and the values are for another.", "This is the lowest state found from 11 collinear starts. The list's distances and energies, per Eu, are from rougher runs with fewer k-points, on the structure relaxed from parallel spins. With the full k-points, and relaxed only where that promised a gain, the best other state lies 2.4 meV per Eu higher. The list leaves out further states, from +24 up.", "It is a half-metal, with its gap in the minority spin."]}}